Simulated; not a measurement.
{"step": "AlH(CH3)2* → Al(CH3)2* + H*", "covered_by": "Br*, 12 in the cell, or 8.6 a nm²", "face": "Al₃Ti(110)", "about": "Part of a network of reactions for the thermal atomic layer deposition of Al3Ti on itself. The slab was cut from the crystal at rev-vdW-DF2's lattice (a = 3.833, c = 8.610 Å), and is 8.1 Å thick, with its lowest 57% of atoms held and Al outermost. In rev-vdW-DF2 it had the lowest surface energy of 23 endings of 9 low-index faces that aren't polar, each in its smallest cell, at chemical potentials midway between those of the film's equilibria with its two neighbouring solids. In rev-vdW-DF2's tests of this slab with Cl, CO and an adatom, a finer k-mesh than the energies' moved an energy of adsorption by up to 0.03 eV (1.9%), a wider cell (where the site was the same) by 0.007 eV (0.5%), and more held layers by 0.07 eV (4.5%), where the percentages are of those energies' mean size.", "method": "Plane-wave PAW DFT in our DFT code. rev-vdW-DF2 made the structures and vibrations, from starts that learned potentials proposed, and r²SCAN+rVV10, optB88-vdW and RPBE are single points on those structures. optB88-vdW is close kin to rev-vdW-DF2, so their agreement shows little. RPBE has no dispersion, so it binds large fragments too weakly, to the slab and to each other. A star marks what is adsorbed. Energies are electronic, with no zero-point energy unless they say so. PET-MAD ran with D3 dispersion. The slab is Al66Ti18, with its lowest 48 atoms held, in a cell of 1.40 nm² by 27.5 Å, with a dipole correction. Its k-mesh is 2×2 shifted for structures and 3×3 shifted for energies, which are extrapolated from a Gaussian smearing of 0.2 eV. Each energy had a search for lower electronic states. rev-vdW-DF2's also tested for a magnet, and the other methods have spin only where it found one. In a bond or a structure the slab's atoms are marked (s) and the layer's (l), and z is from the slab's highest atom under the layer alone. Atoms count as bonded within 1.22 times the sum of their covalent radii plus 0.1 Å, and hollows of different stacking aren't told apart. Wavenumbers are with the slab held still, so by the reduced mass the stretch of a bond to one of its atoms is too low, by up to about half where that atom is much the lighter. The layer is held still too, so the stretch of a heavy atom's bond to one of its light atoms can be several times too low. The layer's copies are spectators, and whatever the equation names is added to them. Every structure has that same count, which stay whole on the slab but are arranged anew, and its energy is taken against the layer alone, as its own search arranged it, which needn't be the lowest way. What is added can squeeze the spectators into the rest of a small cell, which can cost more than on a wide face at this coverage. Only a metal atom that is added, bare or in a complex, may bond to spectators, and not if one of its ligands is their like. Any other bond to one counts as another species, and so as another step. Whether such a layer would form, or last at a process's temperature, isn't tested here. Each reactant and product is at its lowest found, in a cell of its own with the whole layer. But AlH(CH3)2* was sought by landing the free molecule, so a lower form may lie behind a barrier. A path may pass through such a form, and the values still count from the given one.", "the_layer_alone_in_rev-vdW-DF2": {"copies_by_their_bonds": {"Br to 2 Al and 1 Ti": 5, "Br to 1 Al": 4, "Br to 2 Al": 3}, "it_rebuilds_the_face": "It moves atoms of the slab by up to about 1.6 Å."}, "search": "The learned potential PET-MAD began 18 scans and 40 guesses with the bonds half made, tried tops in 64 further arrangements of the spectators, and refined the lowest. DFT tried 2 of its lowest paths, and a lower one may exist. Moves between sites, of the spectators too, are taken to be faster than the step.", "known_errors": ["Against 15 barriers of small molecules on Ru, Rh, Ir and NiAl, derived from measurements (three are those of functionals that match molecular beams, one of them RPBE), the mean absolute error was 0.41 eV (46% of the mean size) in rev-vdW-DF2, 0.50 (55%) in r²SCAN+rVV10, 0.35 (39%) in optB88-vdW and 0.16 (18%) in RPBE. On average rev-vdW-DF2 put the 7 from the gas 0.56 eV (77%) too low, the 5 splittings on the surface 0.29 eV (31%) too low and the 3 recombinations 0.28 eV (22%) too high. In rev-vdW-DF2, 29 differences between them of over 0.2 eV (0.87 on average) were 58% off, and 86% had the right sign. So rev-vdW-DF2 missed our pass mark (0.2 eV and 25%, with differences under 50% off and 85% right in sign). RPBE met it. Trends between faces are barely tested. No measured case had a halogen, a precursor or a large ligand, or was on Mo or a silicide.", "In all 26 whole reactions that were checked against tabulated enthalpies (of metal halides, carbonyls and RuO₄), all four methods put the way from the gaseous precursor to the film too far uphill, by a mean 1.6 to 1.9 eV a molecule (47% to 57% of the mean size). Their spread doesn't show this error, and how it's shared among the steps is unknown.", "That check is of clean faces. Among spectators only two values were checked, water's binding among O on Ru and CO's barrier to burning among O on Rh (with 0.44 of a layer, against the measured 0.5), and the mean absolute error was 0.18 eV (20% of the mean size) in rev-vdW-DF2, 0.33 (37%) in r²SCAN+rVV10, 0.18 (21%) in optB88-vdW and 0.27 (30%) in RPBE. These are too few for a pass.", "A lower arrangement may exist. A fragment that is no step's reactant has seldom had such a start.", "Of 161 random states and tops on covered faces, a search twice as long from another seed found one lower by over 0.1 eV for 29 (18%), by 1.12 eV at most, and only a higher one for 25. It found one for 1 of the 2 that had none.", "In 14 random cases with no spin in the narrower cells, VASP's r²SCAN+rVV10 gave the saddles' heights over their two ends within 0.008 eV of this program's on average (1.0% of their mean size), and 0.04 eV at worst."], "outcome": "The top is a saddle that was converged on DFT's forces, with a negative curvature along its mode. DFT relaxations from its two sides gave the structures before and after it. Those could stop at 0.05 eV/Å, so either may be a shelf and no true minimum.", "top_above_the_reactants_eV": {"covered": {"rev-vdW-DF2": 0.4, "r²SCAN+rVV10": 0.43, "optB88-vdW": 0.4, "RPBE": 0.31, "range": "0.12 eV, 31% of their mean size (0.03 eV without RPBE)"}, "clean": {"rev-vdW-DF2": 0.39, "r²SCAN+rVV10": 0.47, "optB88-vdW": 0.39, "RPBE": 0.39}}, "top_above_the_free_molecule_eV": {"covered": {"rev-vdW-DF2": -0.55, "r²SCAN+rVV10": -0.53, "optB88-vdW": -0.61, "RPBE": 0.39, "range": "1.00 eV, 192% of their mean size (0.08 eV without RPBE)", "signs": "differ, but only by RPBE's"}, "clean": {"rev-vdW-DF2": -1.1, "r²SCAN+rVV10": -1.23, "optB88-vdW": -1.05, "RPBE": -0.42}}, "top_above_the_products_eV": {"covered": {"rev-vdW-DF2": 1.72, "r²SCAN+rVV10": 1.96, "optB88-vdW": 1.74, "RPBE": 1.97, "range": "0.25 eV, 14% of their mean size (0.24 eV without RPBE)"}}, "reaction_energy_eV": {"covered": {"r²SCAN+rVV10": -1.52, "optB88-vdW": -1.33, "RPBE": -1.67, "signs": "agree"}}, "rise_of_the_top_from_the_clean_face_eV": {"rev-vdW-DF2": 0.55, "r²SCAN+rVV10": 0.7, "optB88-vdW": 0.44, "RPBE": 0.81, "range": "0.37 eV, 59% of their mean size (0.26 eV without RPBE)", "signs": "agree"}, "rates": {"about": "By transition-state theory, at kT/h over the highest in free energy of the top and the two sides, with no tunnelling, diffusion or count of equivalent paths. Where two fragments meet, a constant is per site, and is to be multiplied by both coverages. The adsorbate's atoms vibrate harmonically on a rigid slab, with imaginary modes and those under 50 cm⁻¹ raised to that, which understates the entropy of what is loosely bound. They leave out the layer's own vibrations and the entropy of its arrangements.", "°C": [200, 300, 400], "forward": {"rev-vdW-DF2_zero_point_change_to_the_top_eV": -0.04, "rev-vdW-DF2_prefactor_over_the_top_at_300_°C_per_s": "3.7e+12", "log10_rate_constant_per_s": {"rev-vdW-DF2": [8.7, 9.4, 9.9], "r²SCAN+rVV10": [8.3, 9.1, 9.6], "optB88-vdW": [8.6, 9.3, 9.8], "RPBE": [9.7, 10.2, 10.6], "range": [1.4, 1.1, 1.0], "range_without_RPBE": [0.4, 0.3, 0.3]}}, "backward": {"rev-vdW-DF2_zero_point_change_to_the_top_eV": -0.01, "rev-vdW-DF2_prefactor_over_the_top_at_300_°C_per_s": "1.5e+12", "log10_rate_constant_per_s": {"rev-vdW-DF2": [-6.0, -2.8, -0.6], "r²SCAN+rVV10": [-8.5, -4.9, -2.4], "optB88-vdW": [-6.2, -3.0, -0.7], "RPBE": [-8.7, -5.1, -2.5], "range": [2.7, 2.3, 1.9], "range_without_RPBE": [2.5, 2.1, 1.8]}}, "from_the_gas": {"about": "Of an ideal gas that is trapped at every collision, and then either leaves or takes this step, on 15 sites a nm². It assumes a free way to where the path begins, which may be a ready hole in the layer, so the real chance may be orders of magnitude lower.", "collisions_per_site_and_s_at_10_Pa": [11000.0, 9600.0, 8900.0], "log10_chance_per_collision_if_the_way_in_is_free": {"rev-vdW-DF2": [-0.3, -0.9, -1.4], "r²SCAN+rVV10": [-0.4, -1.0, -1.5], "optB88-vdW": [-0.1, -0.5, -1.0], "RPBE": [-10.0, -9.1, -8.4], "range": [9.9, 8.6, 7.4], "range_without_RPBE": [0.3, 0.5, 0.5]}}}, "in_rev-vdW-DF2": {"apart": {"AlH(CH3)2*": "H to 1 Al; Al to a spectator's Br", "Al(CH3)2*": "it lies clear of the slab; Al to a spectator's Br (×2)", "H*": "H to 2 Al and 1 Ti"}, "along_the_path": {"before": {"eV_against_the_top_on_the_structures_mesh": -0.39, "parting_Al1–H10_Å": 1.74, "bonded": "H to 1 Al; Al to a spectator's Br"}, "top": {"eV_against_the_top_on_the_structures_mesh": 0.0, "parting_Al1–H10_Å": 2.43, "bonded": "H to 2 Al; Al to a spectator's Br (×2)"}, "after": {"eV_against_the_top_on_the_structures_mesh": -0.44, "parting_Al1–H10_Å": 4.23, "bonded": "H to 3 Al; Al to a spectator's Br (×2)"}}, "at_the_top": {"bonds_to_the_slab_Å": {"H10–Al(s)": [1.7, 1.95]}, "own_bonds_Å": {"Al1–C2": 1.95, "Al1–C6": 1.95}, "bader_charge_e": -0.04, "bader_charges_e": {"Al1": 2.15, "C2": -0.74, "C6": -0.74}, "work_function_eV": {"the_layer_alone": 5.46, "with_it": 5.0}, "wavenumbers_cm-1": "102i 67 92 116 124 139 139 153 166 366 552 590 651 691 705 715 860 1178 1184 1385 1389 1398 1401 1442 2925 2934 3005 3009 3038 3040", "to_the_nearest_spectators_Å": ["Al1–Br(l) 2.58", "Al1–Br(l) 2.98", "H8–Br(l) 2.89"], "structure_Å": "Al1 0.00 0.00 2.66; C2 -0.77 -1.58 3.50; H3 -1.73 -1.33 3.97; H4 -0.07 -1.93 4.28; H5 -0.94 -2.42 2.81; C6 1.22 1.38 3.30; H7 0.83 1.71 4.27; H8 1.27 2.26 2.64; H9 2.24 1.00 3.45; H10 -0.32 0.39 0.28; Al(s) 0.54 -0.18 -1.07; Al(s) -2.14 0.87 -0.25; Br(l) -2.07 1.46 2.14; Br(l) 2.16 -1.86 1.78; Br(l) 2.74 4.34 1.29"}}, "notes": ["AlH(CH3)2* is bound differently on the clean face (Al to 2 Al and 1 Ti; C to 1 Al; H to 1 Al), so the two faces' values are of unlike states.", "The two faces' tops are bound in unlike ways, so their difference includes a change of path."], "doubts": ["The barrier to getting through the layer from the gas has no estimate here, and may be what limits this step.", "Some of these results are doubtful; see the notes after them."], "notes_on_the_results": {"doubts": ["AlH(CH3)2*, with the layer, moves an atom of the slab by about 1.66 Å, so it doesn't simply lie on the face as that was cut.", "In rev-vdW-DF2 1 of 4 starts of AlH(CH3)2* didn't stay as they were. The lowest of those moved an atom of the surface by 2.8 Å, 0.31 eV below the given state, which may be short-lived.", "In rev-vdW-DF2 2 of 6 starts of AlH(CH3)2* on the clean face didn't stay as they were. The lowest of those became AlH(CH3)* + CH3*, 0.03 eV below the given state, which may be short-lived.", "Al(CH3)2*, with the layer, moves an atom of the slab by about 1.83 Å, so it doesn't simply lie on the face as that was cut.", "H*, with the layer, moves an atom of the slab by about 2.05 Å, so it doesn't simply lie on the face as that was cut.", "The top, with the layer, moves an atom of the slab by about 1.66 Å, so it doesn't simply lie on the face as that was cut.", "The top is taken against the reactant's rearranged layer too."]}, "run_times": ["a search for a fragment's layers with the learned potential PET-MAD (102 atoms): 3,345 s on 16 vCPUs (AMD EPYC).", "anneals by molecular dynamics, and relaxations with a learned potential, and not DFT (96 atoms): 150 s on one shared H100.", "relaxations with a learned potential, and not DFT (96 atoms): 1 s on one shared H100.", "rev-vdW-DF2 relaxation of a slab in our DFT code, 5 runs (96 atoms): 72 to 113 s each on 16 vCPUs (AMD EPYC, Intel Xeon).", "rev-vdW-DF2 single point on a slab in our DFT code, with a search for lower electronic states, 6 runs (96 to 106 atoms): 21 to 405 s each on 16 vCPUs (AMD EPYC, Intel Xeon).", "a search for a fragment's poses with the learned potential PET-MAD (94 atoms): 1,845 s on 16 vCPUs (Intel Xeon).", "a search for a step's saddles with the learned potential PET-MAD, 2 runs (94 to 106 atoms): 968 to 1,970 s each on 16 vCPUs (AMD EPYC, Intel Xeon).", "a search for a fragment's poses among spectators with the learned potential PET-MAD (106 atoms): 1,022 s on 16 vCPUs (Intel Xeon).", "rev-vdW-DF2 search for a saddle and its ends in our DFT code, with the learned potential PET-MAD choosing the steps (106 atoms): 2,530 s on 16 vCPUs (Intel Xeon).", "r²SCAN+rVV10 single point on a slab in our DFT code, with a search for lower electronic states, 3 runs (96 to 106 atoms): 159 to 342 s each on 16 vCPUs (AMD EPYC, Intel Xeon).", "optB88-vdW single point on a slab in our DFT code, with a search for lower electronic states, 3 runs (96 to 106 atoms): 40 to 78 s each on 16 vCPUs (AMD EPYC, Intel Xeon).", "RPBE single point on a slab in our DFT code, with a search for lower electronic states, 3 runs (96 to 106 atoms): 28 to 104 s each on 16 vCPUs (AMD EPYC, Intel Xeon).", "rev-vdW-DF2 force constants of an adsorbate by finite differences in our DFT code, 2 runs (106 atoms): 592 to 1,178 s each on 16 vCPUs (AMD EPYC, Intel Xeon)."]}